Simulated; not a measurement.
{"formula": "Ba6PN2I3", "space_group": "C2/m", "property": "orbital make-up of the electronic states", "method": {"name": "r²SCAN+rVV10, with Löwdin's projections of the states", "program": "our DFT code", "known_error": "In our tests on 61 crystals, our DFT code and VASP agreed within 0.05 eV on a centre and 1 point on a share nine times in ten, but another choice of orbitals often changes a share by 10 to 60% of itself, and typically moves a centre by 0.1 eV, or by 0.3 for an early metal's d and 0.7 for a metal's p."}, "notes": ["Our DFT code projects the states on free atoms' orbitals, made orthogonal by Löwdin's method, and our own script averages over energy, so counts and shares are approximate.", "A shell's centre is the mean energy of the middle 80% of its filled states, over all its element's atoms, and its marks are the means around their 10% and 90% points. Its count includes its share of the bonds, so a formally empty shell has one too.", "What a shell has below the lowest energy that is counted, as in the 2s bands of N, O and F, is left out, so its count can be short.", "Energies are from the valence-band top, and states are counted down to −12 eV, or −17 for Ba 5p. A shell may have gaps between its marks, so its centre is a mean and needn't be a level. Weight in a distant band can pull a mark far out, and the centre too.", "The shares of the highest filled and the lowest empty state are means over any states that are degenerate with them. Those within 0.3 eV can differ, since a flatter band nearby can outweigh that state.", "The rest of the states lies in shells that aren't named, such as most elements' outer s, or in no orbital, as between the atoms. Most metals' empty p shells aren't projected on, so their neighbours' counts and shares take in part of that weight.", "The empty d shell of Ba is projected on for the shares, and not for the counts.", "The d shell of Ba is wide enough to take in part of the neighbours' states, so its weight in the filled states can be too high.", "These states are calculated without spin–orbit coupling, which would split Ba 5p and I 5p.", "The remaining notes are on the crystal's structure and ground state.", "The gap in r²SCAN+rVV10 is typically 20 to 30% too narrow, by our tests."], "values": {"filled_shells": {"Ba 5p": {"electrons_per_atom": 6.0, "centre_eV": -12.73, "lower_mark_eV": -13.6, "upper_mark_eV": -12.0}, "P 3p": {"electrons_per_atom": 4.8, "centre_eV": -0.56, "lower_mark_eV": -0.9, "upper_mark_eV": -0.2}, "N 2p": {"electrons_per_atom": 4.8, "centre_eV": -0.41, "lower_mark_eV": -0.8, "upper_mark_eV": -0.1}, "I 5p": {"electrons_per_atom": 5.7, "centre_eV": -3.38, "lower_mark_eV": -4.0, "upper_mark_eV": -2.5}}, "shares_within_0.3_eV_of_the_valence_band_top_percent": {"N 2p": 61, "Ba 5d": 19, "P 3p": 12, "I 5p": 1, "the rest": 7}, "shares_within_0.3_eV_of_the_conduction_band_bottom_percent": {"Ba 5d": 92, "N 2p": 1, "I 5p": 1, "the rest": 6}, "shares_of_the_highest_filled_state_percent": {"N 2p": 67, "Ba 5d": 12, "P 3p": 11, "I 5p": 3, "the rest": 8}, "shares_of_the_lowest_empty_state_percent": {"Ba 5d": 93, "N 2p": 1, "the rest": 6}}, "structure": {"cell": {"a": 7.516, "b": 13.027, "c": 8.683, "beta": 106.91}, "sites": [["Ba", "4i", 0.3067, 0, 0.8208], ["Ba", "8j", 0.2436, 0.1838, 0.1823], ["P", "2a", 0, 0, 0], ["N", "4g", 0, 0.3322, 0], ["I", "2d", 0, 0.5, 0.5], ["I", "4h", 0, 0.1582, 0.5]], "relaxed_in": "r²SCAN+rVV10", "starting_structure": "a calculated one from the Alexandria database"}, "ground_state": {"method": "r²SCAN+rVV10", "program": "our DFT code", "energy_above_hull_meV_per_atom": 17, "magnetic_order": "none"}, "notes_on_the_results": {"notes": ["The highest energy at which Ba 5p holds most of the states is −12.07 eV, and the next band begins 1.35 eV above that."]}, "run_times": {"this_property": ["Our DFT code, r²SCAN+rVV10 single point with density of states, 2 runs (12 atoms, 48 k-points, 567-point k-mesh for the density of states): 21 to 48 s each on 16 vCPUs.", "Of these, the runs added for the analysis of the shells (methods run: r²SCAN+rVV10) used 5.6 vCPU-minutes.", "Of these, the runs added for the analysis of the band edges (methods run: r²SCAN+rVV10) used 13 vCPU-minutes.", "A calculation may also rest on runs that weren't added for it."]}}